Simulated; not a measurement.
{"formula": "Ba(BrO3)2·H2O", "space_group": "C2/c", "property": "band gap", "method": {"name": "HSE06, without phonons or spin–orbit coupling, but for the values that name the coupling", "program": "dft"}, "notes": ["Coordinates of k are in the reciprocal axes of the conventional cell."], "values": {"band_gap_eV": 6.02, "gap_type": "indirect", "valence_top_at": "zone-boundary point k = (1, 0, 0)", "conduction_bottom_at": "zone-boundary point k = (0.5, 0.5, 0)", "least_direct_gap_eV": 6.1, "least_direct_gap_at": "zone-boundary point k = (0.5, 0.5, 0)", "band_gap_with_spin_orbit_eV": 6.01}, "structure": {"cell": {"a": 12.872, "b": 7.937, "c": 9.061, "beta": 131.64}, "sites": [["Ba", "4e", 0, 0.1404, 0.25], ["H", "8f", 0.0373, 0.2703, 0.8631], ["Br", "8f", 0.1909, 0.4716, 0.6916], ["O", "4e", 0, 0.8003, 0.25], ["O", "8f", 0.1011, 0.3485, 0.105], ["O", "8f", 0.1459, 0.0313, 0.6319], ["O", "8f", 0.189, 0.408, 0.5148]], "relaxed_in": "r²SCAN", "starting_structure": "a measured one from the Crystallography Open Database"}, "ground_state": {"method": "r²SCAN", "program": "dft", "energy_above_hull_meV_per_atom": 98, "band_gap_eV": 4.82, "magnetic_order": "none"}, "notes_on_the_results": {"notes": ["The gap with spin–orbit coupling is HSE06's, less the 0.01 eV that the coupling takes from the gap in r²SCAN on this structure."], "on_the_method": {"known_error": "In our tests on 19 crystals other than halides to which it gave over 6 eV, HSE06 missed the measured gap, mostly an edge of absorption, by 0.65 eV on average, and was usually too narrow."}}, "run_times": {"this_property": ["HSE06 single point with band energies (24 atoms, 16 k-points, bands at 4 k-points): 20 s on 16 vCPUs (AMD EPYC).", "r²SCAN+SOC single point with band energies (24 atoms, 3×3×3 k-mesh, with a search for the band edges over many further k-points): 26 s on 16 vCPUs (AMD EPYC).", "Together these used 12 vCPU-minutes.", "Of these, the runs added for a study of the band edges with spin–orbit coupling (methods run: r²SCAN+SOC) used 6.9 vCPU-minutes.", "A calculation may also rest on runs that weren't added for it."]}}